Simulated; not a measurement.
{"formula": "Ti5TaNb6", "space_group": "Cmmm", "property": "orbital make-up of the electronic states", "method": {"name": "r²SCAN, with Löwdin's projections of the states", "program": "our DFT code", "known_error": "In our tests on 61 crystals, our DFT code and VASP agreed within 0.05 eV on a centre and 1 point on a share nine times in ten, but another choice of orbitals often changes a share by 10 to 60% of itself, and typically moves a centre by 0.1 eV, or by 0.3 for an early metal's d and 0.7 for a metal's p."}, "notes": ["Our DFT code projects the states on free atoms' orbitals, made orthogonal by Löwdin's method, and our own script averages over energy, so counts and shares are approximate.", "A shell's centre is the mean energy of the middle 80% of its filled states, over all its element's atoms, and its marks are the means around their 10% and 90% points. Its count includes its share of the bonds, so a formally empty shell has one too.", "Energies are from the Fermi level, and states are counted down to −17 eV. A shell may have gaps between its marks, so its centre is a mean and needn't be a level. Weight in a distant band can pull a mark far out, and the centre too.", "Densities of states are of both spins, and are converged to about 5%, except beside narrow peaks and in dips. Those at the Fermi level are averaged over about 0.1 eV, so beside a steep edge they take in its tail.", "The rest of the states lies in shells that aren't named, such as most elements' outer s, or in no orbital, as between the atoms. Most metals' empty p shells aren't projected on, so their neighbours' counts and shares take in part of that weight.", "These states are calculated without spin–orbit coupling, which would split Ta 5d.", "The remaining notes are on the crystal's structure and ground state.", "r²SCAN can give a metal moments that are too large, or that the real one lacks, and can choose the wrong order."], "values": {"filled_shells": {"Ti 3d": {"electrons_per_atom": 2.8, "centre_eV": -1.24, "lower_mark_eV": -2.8, "upper_mark_eV": -0.2}, "Ta 5d": {"electrons_per_atom": 4.1, "centre_eV": -1.7, "lower_mark_eV": -3.2, "upper_mark_eV": -0.3}, "Nb 4d": {"electrons_per_atom": 4.4, "centre_eV": -1.61, "lower_mark_eV": -3.1, "upper_mark_eV": -0.4}}, "states_at_the_fermi_level_per_eV_per_atom": 1.31, "mean_states_per_eV_per_atom_in_ranges_from_the_fermi_level": {"−1.5 to 0 eV": 1.47, "−0.3 to 0 eV": 1.49, "0 to 0.3 eV": 1.31, "0 to 1.5 eV": 0.89}, "shares_at_the_fermi_level_percent": {"Nb 4d": 44, "Ti 3d": 35, "Ta 5d": 6, "the rest": 15}, "states_at_the_fermi_level_per_eV_per_atom_of_its_element": {"Ti 3d": 1.1, "Ta 5d": 0.96, "Nb 4d": 1.14}}, "structure": {"cell": {"a": 4.627, "b": 14.04, "c": 6.573}, "sites": [["Ti", "2a", 0, 0, 0], ["Ti", "4i", 0, 0.3332, 0], ["Ti", "4j", 0, 0.331, 0.5], ["Ta", "2d", 0, 0, 0.5], ["Nb", "4l", 0, 0.5, 0.2521], ["Nb", "8n", 0, 0.1654, 0.2519]], "relaxed_in": "r²SCAN", "starting_structure": "a calculated one from the Alexandria database"}, "ground_state": {"method": "r²SCAN", "program": "our DFT code", "energy_above_hull_meV_per_atom": 77, "magnetic_order": "antiferromagnetic"}, "notes_on_the_results": {"notes": ["Within 1.5 eV of the Fermi level the density of states, per eV and atom and averaged over about 0.1 eV, is highest (1.69) at −1.15 eV. It stays above half of that from −1.73 to +0.88 eV, which reaches beyond those 1.5 eV. Within 1.5 eV of the Fermi level it is lowest (0.34) at +1.20 eV."]}, "run_times": {"this_property": ["Our DFT code, r²SCAN single point with density of states (24 atoms, 144 k-points, 700-point k-mesh for the density of states, spin-polarised): 4.7 min on 16 vCPUs (AMD EPYC)."]}}